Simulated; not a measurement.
{"formula": "Ni3Cu", "space_group": "Pmm2", "property": "optical response and colour of a metal", "method": {"name": "r²SCAN", "program": "dft", "known_error": "In our tests on 21 metals, its reflectance near 633 nm missed the measured one by 4 percentage points in the median, but by 19 to 28 in copper, TiN and AuAl₂, and in an earlier test by 38 in VN."}, "notes": ["The spectrum is that of independent particles, without local fields or spin–orbit coupling. The free electrons' damping isn't calculated, but taken as 0.1 eV. The transitions between bands are smeared by 0.1 eV, and their lifetimes, which would smooth peaks and dips, are left out.", "A reflectance is a flat surface's at normal incidence, and the colour is that of its mirror reflection in daylight. They and ε are means over polarisations. The film is free-standing and has that mean ε, and the sunlight is AM1.5G. The sphere is far smaller than the wavelength, and a value for a range is a mean over photon energy.", "r²SCAN puts the filled d bands of Cu too high, so any transitions from them begin too low, in a true metal by some tenths of an eV. These are the figures of the magnetic order that is given, and can change much with that order. The plasma energy and colour can be far off if the moments are false.", "The lowest plasmon is taken as the first energy at which ε₁ rises through zero with an ε₂ under 2, or under 5 if that zero is sharp.", "The remaining notes are on the crystal's structure and ground state.", "r²SCAN can give a metal moments that are too large, or that the real one lacks, and can choose the wrong order."], "caution": "The crystal's structure or ground state is in some doubt; see the notes after the results.", "structure": {"cell": {"a": 2.463, "b": 4.054, "c": 4.301}, "sites": [["Ni", "1a", 0, 0, 0], ["Ni", "1b", 0, 0.5, 0.3255], ["Ni", "1c", 0.5, 0, 0.4945], ["Cu", "1d", 0.5, 0.5, 0.8259]], "relaxed_in": "r²SCAN", "starting_structure": "a calculated one from the Alexandria database"}, "values": {"unscreened_plasma_energy_of_free_electrons_eV": 6.15, "least_unscreened_plasma_energy_over_polarisations_eV": 5.82, "polarisation_of_plasmon_and_onset": "along a", "lowest_plasmon_eV": null, "interband_onset_eV": null, "reflectance_percent": {"450 nm": 62, "550 nm": 67, "633 nm": 70, "650 nm": 70}, "permittivity_at_633_nm": {"ε1": -15, "ε2": 20}, "interband_ε2": {"0.5 eV": 91, "0.75 eV": 46, "1 eV": 34, "1.25 eV": 31, "1.5 eV": 28, "2 eV": 19, "3 eV": 9.7, "5 eV": 4.8}, "plasmonic_quality_−ε1/ε2_at_633_nm": 0.74, "colour_CIELAB": {"L*": 86, "a*": 0, "b*": 5, "C*": 5}, "sunlight_absorbed_by_an_opaque_piece_percent": 28, "daylight_through_a_10_nm_film_percent": 23, "width_of_hyperbolic_range_eV": 0.0, "absorption_of_a_small_sphere_in_water_um2_per_um3": {"400 to 700 nm": 17, "700 to 1350 nm": 3.7}, "mean_interband_ε2_from_800_to_2500_nm": 42}, "ground_state": {"method": "r²SCAN", "program": "dft", "energy_above_hull_meV_per_atom": 65, "magnetic_order": "ferromagnetic"}, "notes_on_the_results": {"notes": ["The free electrons' plasma energy is 6.15 eV (6.6 along a, 5.8 along b and 6.0 along c). The plasmon is given for light polarised along a, where the crystal conducts best. That polarisation's ε₁ first rises through zero at 4.98 eV, but with an ε₂ of 4.9 that is too damped to count as a plasmon. With such a loss a zero counts only if its width is under a fifth of its energy, and this one's width is 1.42 eV. That polarisation has no plasmon up to 24 eV. By axis, the lowest plasmons are: none under 8 eV (a zero at 4.98 eV is too damped) along a, 4.87 eV along b and none under 8 eV (a zero at 4.96 eV is too damped) along c.", "Up to 8 eV, the mean ε₂ of the transitions between bands has a local peak of 8.1 at 5.8 eV. For light polarised along a, the ε₂ of the transitions between bands is already over 1 at 0.3 eV, the lowest energy that is looked at, so no onset is given.", "At 633 nm, depending on the polarisation, it reflects 70% along a, 69% along b and 72% along c, a contrast of 4 points by the unrounded values.", "Between 0.5 and 5 eV, a small sphere of it in water absorbs with its most prominent peak at 4.60 eV, where its cross-section for each volume is 92 μm² per μm³ and ε is −2.0 + 4.7i for the polarisation that absorbs most. The sphere's plasmon needs ε₁ near −3.5 and a small ε₂.", "From 5.45 eV to 5.72 eV, ε₁ is negative for one polarisation and positive for another, and that is the widest of several such stretches. But to count as hyperbolic it has to be larger in size than ε₂ in both, and no such range is 0.05 eV wide. Within that stretch it comes nearest at 5.52 eV, where ε is −0.20 + 6.1i along a, 0.42 + 6.1i along b and −0.37 + 6.1i along c.", "The remaining notes are on the crystal's structure and ground state.", "Another structure of this formula, one from Alexandria in space group R-3m, lies 39 meV per atom below the crystal."]}, "run_times": {"this_property": ["r²SCAN single point with independent-particle optics (4 atoms, 4,800 k-points, 2,400-point k-mesh for the optics, 71 bands, k·p interpolation between the k-points, spin-polarised): 1.8 min on 16 vCPUs (AMD EPYC)."]}}